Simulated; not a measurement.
{"formula": "Ba2SnSbO6", "space_group": "Fm-3m", "property": "orbital make-up of the electronic states", "method": {"name": "r²SCAN, with Löwdin's projections of the states", "program": "our DFT code", "known_error": "In our tests on 61 crystals, our DFT code and VASP agreed within 0.05 eV on a centre and 1 point on a share nine times in ten, but another choice of orbitals often changes a share by 10 to 60% of itself, and typically moves a centre by 0.1 eV, or by 0.3 for an early metal's d and 0.7 for a metal's p."}, "notes": ["Our DFT code projects the states on free atoms' orbitals, made orthogonal by Löwdin's method, and our own script averages over energy, so counts and shares are approximate.", "A shell's centre is the mean energy of the middle 80% of its filled states, over all its element's atoms, and its marks are the means around their 10% and 90% points. Its count includes its share of the bonds, so a formally empty shell has one too.", "What a shell has below the lowest energy that is counted, as in the 2s bands of N, O and F, is left out, so its count can be short.", "Energies are from the Fermi level, and states are counted down to −12 eV, or −17 for Ba 5p, Sn 5s and Sb 5s. A shell may have gaps between its marks, so its centre is a mean and needn't be a level. Weight in a distant band can pull a mark far out, and the centre too.", "Densities of states are of both spins, and are converged to about 5%, except beside narrow peaks and in dips. Those at the Fermi level are averaged over about 0.1 eV, so beside a steep edge they take in its tail.", "The rest of the states lies in shells that aren't named, such as most elements' outer s, or in no orbital, as between the atoms. Most metals' empty p shells aren't projected on, so their neighbours' counts and shares take in part of that weight.", "The empty d shell of Ba is projected on for the shares, and not for the counts.", "The d shell of Ba is wide enough to take in part of the neighbours' states, so its weight at the Fermi level can be too high.", "These states are calculated without spin–orbit coupling, which would split Ba 5p, Sb 5p and Sn 5p."], "caution": "The crystal's structure or ground state is in some doubt; see the notes after the results.", "values": {"filled_shells": {"Ba 5p": {"electrons_per_atom": 5.9, "centre_eV": -13.75, "lower_mark_eV": -14.0, "upper_mark_eV": -13.0}, "Sn 5s": {"electrons_per_atom": 0.8, "centre_eV": -7.97, "lower_mark_eV": -11.7, "upper_mark_eV": -0.9}, "Sn 5p": {"electrons_per_atom": 0.9, "centre_eV": -6.88, "lower_mark_eV": -9.2, "upper_mark_eV": -4.0}, "Sb 5s": {"electrons_per_atom": 1.1, "centre_eV": -8.85, "lower_mark_eV": -12.0, "upper_mark_eV": -0.6}, "Sb 5p": {"electrons_per_atom": 1.2, "centre_eV": -7.44, "lower_mark_eV": -9.3, "upper_mark_eV": -5.1}, "O 2p": {"electrons_per_atom": 5.1, "centre_eV": -5.01, "lower_mark_eV": -8.0, "upper_mark_eV": -3.8}}, "states_at_the_fermi_level_per_eV_per_atom": 0.082, "mean_states_per_eV_per_atom_in_ranges_from_the_fermi_level": {"−1.5 to 0 eV": 0.05, "−0.3 to 0 eV": 0.074, "0 to 0.3 eV": 0.09, "0 to 1.5 eV": 0.088}, "shares_at_the_fermi_level_percent": {"O 2p": 37, "Sb 5s": 30, "Sn 5s": 11, "Sn 5p": 8, "Sb 5p": 3, "Ba 5d": 1, "the rest": 11}, "states_at_the_fermi_level_per_eV_per_atom_of_its_element": {"Ba 5d": 0.003, "Sn 5s": 0.091, "Sn 5p": 0.063, "Sb 5s": 0.24, "Sb 5p": 0.021, "O 2p": 0.05}}, "structure": {"cell": {"a": 8.378}, "sites": [["Ba", "8c", 0.25, 0.25, 0.25], ["Sn", "4a", 0, 0, 0], ["Sb", "4b", 0.5, 0.5, 0.5], ["O", "24e", 0.2519, 0, 0]], "relaxed_in": "r²SCAN", "starting_structure": "a calculated one from the Alexandria database"}, "ground_state": {"method": "r²SCAN", "program": "our DFT code", "energy_above_hull_meV_per_atom": 57, "magnetic_order": "none"}, "notes_on_the_results": {"notes": ["Within 1.5 eV of the Fermi level the density of states, per eV and atom and averaged over about 0.1 eV, is highest (0.14) at +0.75 eV. It stays above half of that from −0.23 to +0.97 eV. Within 1.5 eV of the Fermi level it is lowest (0.029) at the lower end of that range.", "The remaining notes are on the crystal's structure and ground state.", "By the formula's charges, its Sb has a partly filled s shell, so in the real crystal those ions may split into two valences and open a gap. In our tests BaBiO₃, SrBiO₃ and BiO₂ were metals with one Bi site, but had gaps in lower forms with two."]}, "run_times": {"this_property": ["Our DFT code, r²SCAN single point with density of states, 2 runs (10 atoms, 8×8×8 k-mesh, 14×14×14 k-mesh for the density of states): 14 to 15 s each on 4 vCPUs (AMD EPYC).", "Of these, the runs added for the analysis of the shells (methods run: r²SCAN) used 56 vCPU-seconds.", "Of these, the runs added for the analysis of the Fermi level (methods run: r²SCAN) used 60 vCPU-seconds.", "A calculation may also rest on runs that weren't added for it."]}}